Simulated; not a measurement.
{"material": "amorphous B₄₉Si₃₀Al₂₁ oxide", "family": "silicate glasses and oxynitrides", "design": {"base": "B", "second": "Si", "second_percent": 30, "third": "Al", "third_percent": 21, "fourth": null, "fourth_percent": 0, "nitrogen": 0}, "nominal_atomic_percent": {"Al": 7.92, "B": 18.49, "O": 62.26, "Si": 11.32}, "method": "One cell of this glass, which learned potentials quenched from the melt and DFT then relaxed. One cell's values scatter about the glass's. Springs kept the hot anions from pairing. So fast a quench leaves more disorder than a real glass has, and the composition may really crystallise or unmix. VASP then calculated the cells in r²SCAN+rVV10 at one k-point, without spin. A cell counts as relaxed if no force is over 0.15 eV/Å. A learned potential proposes how the ions follow a strain or a field, and directions in which it slides are pinned. That can leave one cell's modulus a fifth too high. The moduli are Voigt's averages, an upper bound. Neighbours are counted within 1.32 times the cation's usual distance to its three nearest anions, and their means are over the cations. The mean bond length averages each kind of bond's median. The formation energy is from the elements' crystals and molecules, whose runs had their own cutoff and k-meshes, with no correction. The electrons' responses are plain r²SCAN's. The spectrum is of independent electrons on a finer mesh, with the empty bands raised by HSE06's shift. Tauc's line is fitted where α is 30,000 to 200,000 per cm, and no gap is given where it ends well below the cells' lowest transitions. The index is at 633 nm, from ε∞ in a finite field, with that spectrum's dispersion.", "check_against_measurements": {"summary": "Against measurements on dense films and bulk glasses of oxides and oxynitrides, this method's mean error, and its root-mean-square error in a change, were: density 1% low and 5% (45 cases); Young's modulus 18% low and 21% (29 cases); index 1% high and 3% (34 cases); dielectric constant κ 3% low and 37% (76 cases); Tauc gap 13% low and 23% (31 cases, and 1 with no value). Over amorphous materials of all sorts, they were 1% high and 2% for 50 bond lengths, and 1% high and 13% for 53 coordination numbers. No formation energy or thermal conductivity was compared.", "properties": {"density": {"bar": "met", "least_change_taken_as_resolved": "12%"}, "Young's modulus": {"bar": "missed, with an error in a change of 21% (23% among films), against a bar of 11% and 64% for predicting no change", "least_change_taken_as_resolved": "26%"}, "refractive index": {"bar": "missed, with an error in a change of 4.1% among films, against a bar of 3.5% and 19% for predicting no change", "least_change_taken_as_resolved": "7%"}, "dielectric constant κ": {"bar": "missed, with an error in a change of 37% (45% among films), against a bar of 15% and 90% for predicting no change", "least_change_taken_as_resolved": "57%"}, "Tauc gap": {"bar": "missed, with an error in a change of 23%, against a bar of 9% and 39% for predicting no change", "least_change_taken_as_resolved": "26%"}, "mean bond length": {"bar": "missed, with an error in a change of 2.7% among films, against a bar of 2% and 22% for predicting no change", "least_change_taken_as_resolved": "4%"}, "mean coordination number": {"bar": "missed, with an error in a change of 13% (15% among films), against a bar of 10% and 69% for predicting no change", "least_change_taken_as_resolved": "17%"}}}, "atoms_in_the_cell": {"Al": 7, "B": 19, "O": 63, "Si": 12}, "density_g_per_cm3": 2.042, "youngs_modulus_gpa": 45.097, "mean_coordination": 3.553, "mean_bond_length_angstrom": 1.537, "formation_energy_ev_per_atom": -2.766, "static_dielectric_constant": 4.044, "refractive_index": 1.466, "tauc_gap_ev": 7.591, "bulk_modulus_gpa": 28.568, "shear_modulus_gpa": 18.23, "electronic_dielectric_constant": 2.126, "hse06_gap_between_levels_at_gamma_ev": 6.756, "failures": [], "structure_from_the_learned_potential": {"cubic_cell_side_angstrom": 11.218, "positions_angstrom": {"Al": [[4.237, 1.285, 7.386], [5.207, 2.737, 3.152], [1.489, 2.577, 8.522], [2.848, 10.038, 10.986], [5.839, 7.289, 3.389], [8.916, 3.024, 6.51], [4.062, 8.885, 8.281]], "B": [[4.85, 10.484, 6.305], [6.822, 0.993, 11.217], [9.219, 6.565, 8.426], [9.586, 8.698, 1.566], [6.122, 3.022, 5.77], [2.253, 2.397, 5.718], [2.31, 4.766, 9.946], [9.992, 4.158, 4.008], [8.297, 9.562, 6.84], [9.917, 7.051, 10.78], [7.828, 4.642, 8.548], [3.844, 4.992, 2.179], [1.504, 8.08, 7.861], [10.765, 6.896, 6.342], [10.772, 9.358, 7.375], [8.153, 0.721, 7.565], [0.025, 4.906, 0.023], [6.25, 5.772, 1.717], [4.728, 0.666, 10.08]], "O": [[4.516, 10.606, 7.656], [0.29, 8.18, 7.096], [2.463, 1.545, 4.697], [9.649, 6.54, 7.147], [0.47, 6.726, 2.691], [7.603, 8.463, 6.48], [6.77, 2.843, 2.431], [5.373, 9.48, 5.659], [7.665, 10.662, 7.368], [2.592, 8.667, 7.389], [7.422, 3.262, 5.654], [1.394, 7.423, 9.042], [1.632, 3.576, 5.482], [3.164, 10.293, 3.942], [9.644, 9.536, 6.695], [5.189, 8.799, 2.933], [5.776, 0.217, 10.807], [2.605, 5.496, 1.974], [9.995, 11.116, 10.349], [8.027, 5.956, 8.803], [1.027, 5.103, 10.351], [10.258, 5.849, 0.143], [4.509, 0.48, 5.706], [3.516, 8.563, 9.994], [4.904, 1.714, 9.106], [0.1, 10.204, 8.252], [2.605, 3.614, 9.354], [9.637, 10.063, 1.636], [9.068, 1.31, 6.795], [8.76, 3.505, 0.875], [2.728, 7.964, 2.96], [0.854, 1.227, 9.315], [3.214, 5.824, 10.078], [8.776, 3.897, 7.972], [4.931, 5.933, 2.295], [7.077, 6.625, 2.315], [6.478, 4.861, 0.739], [9.692, 5.399, 3.616], [7.891, 0.441, 0.577], [10.198, 3.853, 5.435], [9.871, 7.245, 9.42], [4.598, 1.114, 3.093], [10.474, 7.411, 5.063], [0.57, 5.865, 6.313], [5.308, 7.863, 7.684], [2.632, 2.023, 7.066], [9.478, 8.001, 2.733], [1.178, 10.141, 10.644], [7.492, 1.416, 8.596], [10.273, 1.365, 1.303], [1.843, 7.513, 0.498], [3.542, 0.109, 10.039], [5.9, 7.013, 5.096], [5.629, 2.47, 7.061], [10.149, 3.115, 3.178], [6.61, 4.055, 8.938], [9.637, 8.139, 0.322], [5.165, 3.144, 4.859], [3.406, 9.963, 1.351], [0.062, 3.796, 0.825], [0.282, 3.484, 7.667], [6.657, 2.362, 11.035], [4.074, 3.709, 2.284]], "Si": [[3.676, 9.276, 2.754], [0.257, 11.01, 9.67], [1.909, 6.947, 2.043], [10.33, 6.914, 3.556], [3.662, 0.56, 4.218], [2.472, 7.259, 10.245], [9.477, 0.113, 0.648], [6.041, 8.08, 6.273], [10.108, 2.946, 1.546], [0.413, 4.285, 6.306], [6.329, 2.514, 8.63], [7.164, 3.413, 1.003]]}}, "structure_relaxed_by_dft": {"cubic_cell_side_angstrom": 11.226, "positions_angstrom": {"Al": [[4.24, 1.289, 7.383], [5.21, 2.727, 3.149], [1.494, 2.576, 8.52], [2.84, 10.047, 10.994], [5.829, 7.287, 3.396], [8.933, 3.035, 6.53], [4.06, 8.915, 8.297]], "B": [[4.861, 10.489, 6.306], [6.832, 0.996, 11.219], [9.215, 6.575, 8.405], [9.61, 8.704, 1.546], [6.14, 3.017, 5.768], [2.251, 2.402, 5.72], [2.322, 4.759, 9.965], [9.987, 4.165, 4.022], [8.293, 9.571, 6.869], [9.94, 7.051, 10.772], [7.818, 4.664, 8.54], [3.856, 4.992, 2.195], [1.505, 8.085, 7.857], [10.776, 6.913, 6.337], [10.781, 9.359, 7.387], [8.159, 0.731, 7.585], [0.03, 4.904, 0.037], [6.277, 5.777, 1.736], [4.729, 0.662, 10.077]], "O": [[4.528, 10.618, 7.661], [0.288, 8.179, 7.096], [2.472, 1.554, 4.695], [9.645, 6.557, 7.126], [0.465, 6.712, 2.685], [7.6, 8.467, 6.519], [6.772, 2.841, 2.432], [5.391, 9.488, 5.66], [7.662, 10.681, 7.38], [2.587, 8.705, 7.405], [7.441, 3.27, 5.667], [1.406, 7.409, 9.033], [1.634, 3.586, 5.486], [3.161, 10.298, 3.95], [9.642, 9.547, 6.727], [5.172, 8.79, 2.935], [5.783, 0.221, 10.805], [2.623, 5.51, 1.983], [9.997, 11.139, 10.346], [8.004, 5.987, 8.771], [1.044, 5.097, 10.383], [10.273, 5.851, 0.136], [4.505, 0.476, 5.707], [3.504, 8.576, 10.004], [4.903, 1.716, 9.107], [0.108, 10.189, 8.275], [2.608, 3.603, 9.368], [9.651, 10.072, 1.623], [9.085, 1.324, 6.826], [8.769, 3.5, 0.88], [2.704, 7.981, 2.958], [0.859, 1.221, 9.304], [3.226, 5.825, 10.093], [8.779, 3.912, 7.987], [4.95, 5.923, 2.338], [7.092, 6.644, 2.331], [6.495, 4.867, 0.754], [9.69, 5.409, 3.635], [7.902, 0.448, 0.57], [10.205, 3.86, 5.446], [9.88, 7.224, 9.412], [4.607, 1.105, 3.094], [10.503, 7.427, 5.05], [0.571, 5.871, 6.319], [5.284, 7.875, 7.688], [2.633, 2.029, 7.068], [9.49, 8.0, 2.71], [1.169, 10.156, 10.666], [7.494, 1.425, 8.618], [10.283, 1.365, 1.306], [1.841, 7.505, 0.492], [3.545, 0.094, 10.035], [5.909, 7.015, 5.102], [5.642, 2.458, 7.058], [10.135, 3.12, 3.191], [6.6, 4.066, 8.928], [9.677, 8.152, 0.299], [5.182, 3.137, 4.854], [3.396, 9.973, 1.352], [0.066, 3.8, 0.85], [0.281, 3.481, 7.67], [6.662, 2.372, 11.04], [4.083, 3.702, 2.275]], "Si": [[3.664, 9.284, 2.756], [0.256, 11.018, 9.676], [1.902, 6.952, 2.041], [10.335, 6.92, 3.549], [3.662, 0.559, 4.218], [2.474, 7.259, 10.247], [9.486, 0.117, 0.641], [6.042, 8.081, 6.286], [10.118, 2.945, 1.558], [0.413, 4.291, 6.312], [6.325, 2.52, 8.634], [7.173, 3.413, 1.006]]}}, "run_times": ["melt and quench on the learned potential PET-MAD-S 1.6 (with VASP's single points, to correct its pressure), 6 runs (98 to 101 atoms): 4,724 to 5,955 s each on 4 vCPUs (AMD EPYC).", "r²SCAN+rVV10 relaxation in VASP, 6 runs (98 to 101 atoms): 207 to 1,908 s each on 16 vCPUs (AMD EPYC, Intel Xeon).", "r²SCAN response to a field in VASP, 4 runs (98 to 101 atoms): 761 to 1,829 s each on 16 vCPUs (AMD EPYC, Intel Xeon).", "r²SCAN response to a field in VASP (again, by damped steps, as the Born charges had missed their sum rule), 4 runs (98 to 101 atoms): 1,901 to 2,195 s each on 16 vCPUs (AMD EPYC, Intel Xeon).", "r²SCAN+rVV10 force constants in VASP, 4 runs (98 to 101 atoms): 473 to 536 s each on 16 vCPUs (AMD EPYC).", "r²SCAN+rVV10 elastic constants in VASP, 6 runs (98 to 101 atoms): 827 to 1,197 s each on 16 vCPUs (AMD EPYC).", "HSE06 levels in VASP, 4 runs (98 to 101 atoms): 113 to 206 s each on 16 vCPUs (AMD EPYC, Intel Xeon).", "r²SCAN optical spectrum in VASP, 4 runs (98 to 101 atoms): 361 to 586 s each on 16 vCPUs (AMD EPYC)."]}